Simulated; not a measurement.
{"formula": "MgAuSn", "space_group": "F-43m", "property": "surface energy and work function", "of": {"face": "(1 0 0)", "terminations": ["Au, with MgSn at 1.61 Å beneath it as cut", "MgSn, with Au at 1.61 Å beneath it as cut"]}, "method": {"name": "r²SCAN on a slab", "program": "dft", "known_error": "In our r²SCAN tests, work functions were 0.2 eV too low on average and up to 0.7 (37 faces of 16 crystals), and five elements' mean surface energies within 21% of measurement; compounds' are untested."}, "notes": ["The surface stress is rough: in our test on one face of a metal, it went from 0.8 to 1.9 N/m with the mesh and the thickness.", "The cut breaks 9.6 Au–Sn (2.79 Å), 9.6 Mg–Au (2.79 Å) and 9.6 Mg–Sn (3.22 Å) bonds per nm², for the two new faces together.", "The slab's two sides differ, so its energy and stress are their means, and any pair of numbers is in the order of the terminations.", "The slab is bare and stoichiometric. A learned potential (PET-OMat) chose its cut and starting positions, from which r²SCAN relaxed it, with its middle held. A reconstruction may have been missed, and no other thickness was tried.", "The values leave out spin–orbit coupling."], "values": {"mean_surface_energy_J_per_m2": 1.08, "work_function_eV": [4.21, 4.04], "mean_tensile_surface_stress_averaged_over_directions_N_per_m": 0.2, "outer_atoms_move_out_from_slab_middle_A": [{"Au": -0.2}, {"Mg": -0.11, "Sn": 0.04}]}, "structure": {"cell": {"a": 6.439}, "sites": [["Mg", "4a", 0, 0, 0], ["Au", "4c", 0.25, 0.25, 0.25], ["Sn", "4b", 0.5, 0.5, 0.5]], "relaxed_in": "r²SCAN", "starting_structure": "a measured one from the Crystallography Open Database", "slab": {"atoms": 15, "thickness_A": 16.1, "surface_cell": {"a": 4.55, "b": 4.55, "gamma": 90.0}}}, "ground_state": {"method": "r²SCAN", "program": "dft", "energy_above_hull_meV_per_atom": 0, "magnetic_order": "none"}, "notes_on_the_results": {"notes": ["Another cut of this face gives 0.99 J/m²."]}, "run_times": {"this_property": ["The learned potential PET-OMat, first guess at the structure, which DFT may not use (3 atoms): 10 s on 4 vCPUs (Intel Xeon).", "The learned potential PET-OMat, screening and relaxations of candidate slabs, 3 runs (at most 112 atoms): from 33 s (1 face) to 78 s (8 faces) on 16 vCPUs, summing to 2.8 min.", "r²SCAN relaxation in a fixed cell, 4 runs (cell with vacuum, 4 steps): from 10 s (12 atoms, 64 k-points) to 52 s (30 atoms, 36 k-points) on 16 vCPUs (AMD EPYC), summing to 2.3 min.", "r²SCAN single point, 5 runs: from 32 s (12 atoms, 144 k-points, cell with vacuum) to 76 s (3 atoms, 3,132 k-points) on 4 vCPUs (AMD EPYC), summing to 4.4 min.", "r²SCAN single point, 3 runs (cell with vacuum): from 25 s (15 atoms, 144 k-points) to 67 s (21 atoms, 108 k-points) on 16 vCPUs (AMD EPYC), summing to 2.3 min.", "Together these used 2.3 vCPU-hours.", "These runs were for 4 cuts of its faces together."]}}